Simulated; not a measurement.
{"material": "amorphous SiO₂/largely crystalline HfO₂ with an oxide layer of 75% Ba and 25% Ta", "family": "dipole layers between amorphous silica and largely crystalline hafnia", "design": {"dopant": "Ta", "codopant": "Ba", "share": 75}, "added_cations_1e14_per_cm2": {"Ba": 5.44, "Ta": 1.81}, "method": "Learned potentials made this structure. NEP89 quenched the two films, and PET-MAD relaxed them, and then, with every mass set to 25 u, melted the middle of the stack at 5000 K, held it at 3200 K for 4.5 ps, cooled it to 1400 K in 9 ps and then to 100 K, and relaxed it. r²SCAN at 500 eV (PAW, Γ point, dipole correction) then relaxed it for up to 12 steps, towards 0.12 eV/Å. Atoms tagged 0 stayed where the potentials put them, and those tagged 2 moved as one body. The undoped stacks' and crystalline oxides' values were calculated beforehand in the DFT code, with the same PAW files. A threshold shift is the vacuum step of a blank, which is the same stack with a layer of HfO₂, less this stack's.", "check_against_measurements": "This method missed its check: for six elements, differences between mean shifts were 0.32 V off, where 0.25 was allowed and predicting no change gives 0.44. That supports a large change's direction, and not its size. The other quantities are unchecked. No measured shift was compared for Ba.", "limits": "There is no silicon channel, gate metal or fixed charge, and the layer was put at the interface by hand. The potentials have no explicit long-range electrostatics. PET-MAD's energies favour large dipoles more than r²SCAN's do, so it probably exaggerates differences between layers. The slab's free faces can set its gap. The melt's height is fixed by an assumed volume for each oxide, which the added thickness mostly repeats.", "note": "This is one small glass. Its step scatters from glass to glass by 0.6 to 1.2 V, depending on the layer, so only the mean of many is a prediction. A state's shares are as the DFT code divides it among the atoms, and another division would give other shares.", "zero_of_the_shifts": "The blank only adds HfO₂ to HfO₂, which should shift nothing, yet its vacuum step lies 0.26 ± 0.05 V from that of the stack with no layer, for an unknown cause. So the zero of these shifts is unsure by about that much, and those from the blank were mostly more negative than the measured ones.", "threshold_shift_of_all_cells_V": {"mean": -1.09, "standard_error": 0.079, "cells": 127, "mean_from_the_stack_with_no_layer": -0.825}, "r2SCAN": {"vacuum_step_hafnia_less_silica_eV": -1.942, "slab_gap_eV": 2.984, "highest_filled_state_shares": {"O": 0.95, "Si": 0.03, "Hf": 0.0, "Ta": 0.0, "Ba": 0.02}, "lowest_empty_state_shares": {"O": 0.36, "Si": 0.03, "Hf": 0.02, "Ta": 0.58, "Ba": 0.01}, "threshold_shift_V": 0.101, "largest_force_left_eV_per_angstrom": 0.074, "dopants": {"Ba": {"effective_coordination_number": 5.5, "oxygen_bond_angstrom": 2.69, "share_of_its_oxygens_on_Si": 0.71, "share_of_its_oxygens_on_Hf": 0.45}, "Ta": {"effective_coordination_number": 4.22, "oxygen_bond_angstrom": 1.884, "share_of_its_oxygens_on_Si": 0.56, "share_of_its_oxygens_on_Hf": 0.33}}, "Si_O_Si_bridges": 37, "oxygens_on_one_Si": 22, "O_O_bonds": 0}, "structure_from_the_learned_potentials": {"cell_angstrom": [10.5, 10.5, 30.0], "elements": "O Si O Si O O Si Si O Si O Si O O O O Si O O O O Si Si O O O Si O O O O O Si O O O O Si O O O O Si O O Si Si Si O O O Si O O Si O O O O O O Si Si O O O O O Si Si Si Si O Hf O O Hf O O O Hf Hf O O O Hf O Hf O Hf O O Hf O O O O Hf O O O O O Hf Hf O O Hf Hf O O Hf Hf O Hf O O Hf O O O O O O O O Hf O Hf O Hf O O O O O O Hf O O O Hf Hf Hf O O O O O Ta Ta O Ba O O O Ba Ba Ba O Ba O Ba", "tags": "0011100001111100010101111001100101010111011010111111001101100000000000111122222221121211112122221211111121212222222221211112222111221212111121111111111111111111111", "positions_angstrom": [[10.264, 2.8, 5.52], [2.263, 7.018, 7.064], [7.686, 9.384, 14.384], [4.682, 9.521, 12.697], [4.556, 8.039, 13.304], [3.798, 2.827, 8.309], [10.419, 5.594, 7.56], [8.931, 3.667, 6.029], [3.517, 6.931, 6.061], [2.437, 0.038, 17.259], [4.577, 3.959, 10.668], [3.856, 2.766, 9.927], [6.807, 6.289, 12.553], [4.742, 1.388, 10.257], [2.628, 7.058, 8.645], [5.298, 7.05, 7.885], [6.586, 6.3, 8.477], [5.556, 0.132, 13.511], [7.691, 7.498, 8.542], [8.053, 4.258, 11.518], [1.378, 5.684, 6.881], [9.049, 3.418, 12.49], [5.276, 3.559, 15.904], [8.818, 2.514, 9.833], [10.096, 0.595, 10.664], [4.754, 1.205, 6.368], [3.985, 2.627, 6.705], [5.167, 9.487, 11.056], [2.19, 5.073, 12.123], [5.816, 10.239, 8.338], [1.142, 0.468, 6.15], [2.52, 1.152, 16.032], [9.658, 3.0, 8.59], [2.318, 2.776, 13.337], [2.437, 2.69, 6.156], [0.236, 2.646, 15.484], [10.167, 6.987, 8.336], [7.538, 5.784, 11.271], [10.43, 7.464, 17.776], [8.733, 3.892, 13.971], [7.506, 3.908, 5.242], [1.312, 9.308, 11.167], [5.724, 0.108, 9.964], [3.308, 9.922, 7.46], [8.45, 1.877, 12.282], [5.055, 7.336, 6.298], [0.316, 9.809, 9.989], [9.064, 7.462, 9.382], [6.458, 5.794, 10.002], [7.266, 0.448, 10.416], [9.497, 8.904, 9.864], [9.214, 6.419, 17.499], [1.452, 8.335, 6.556], [1.031, 9.946, 8.557], [1.675, 9.514, 12.739], [2.341, 2.702, 10.657], [5.306, 8.948, 6.074], [1.382, 8.205, 13.587], [8.856, 6.562, 10.707], [5.923, 6.235, 5.432], [10.247, 4.506, 8.742], [1.723, 9.815, 7.135], [6.281, 4.722, 6.004], [6.855, 5.044, 7.493], [4.933, 3.802, 6.076], [8.547, 2.899, 7.411], [9.44, 5.187, 6.339], [0.447, 2.175, 8.005], [0.943, 2.064, 6.435], [4.836, 10.209, 7.033], [1.745, 3.566, 11.922], [8.626, 1.238, 10.785], [2.68, 5.599, 18.927], [0.594, 9.054, 18.921], [0.65, 6.324, 24.694], [0.645, 8.765, 24.756], [9.399, 2.377, 24.333], [2.396, 6.373, 22.735], [4.145, 6.322, 24.692], [2.397, 1.125, 22.751], [2.396, 7.619, 24.325], [4.219, 4.248, 19.112], [4.248, 3.748, 17.153], [9.396, 9.098, 22.942], [1.221, 9.541, 16.888], [5.899, 2.377, 24.333], [4.083, 0.246, 20.922], [6.115, 1.223, 20.665], [0.403, 7.722, 20.456], [2.394, 6.68, 20.567], [5.893, 6.377, 22.735], [0.121, 3.377, 12.074], [0.649, 4.96, 23.217], [2.397, 3.843, 22.936], [7.648, 8.766, 24.758], [0.647, 3.522, 24.752], [7.803, 7.675, 20.219], [9.396, 7.621, 24.326], [8.168, 1.458, 15.415], [5.662, 7.898, 18.836], [7.664, 5.141, 21.079], [6.028, 5.308, 19.022], [2.958, 2.861, 19.782], [9.423, 6.436, 20.707], [4.147, 10.212, 23.234], [9.05, 5.513, 18.881], [9.4, 6.373, 22.739], [8.634, 3.384, 15.951], [7.648, 10.213, 23.236], [5.898, 3.848, 22.938], [7.648, 1.08, 24.71], [2.397, 2.375, 24.334], [0.647, 10.212, 23.234], [9.401, 3.843, 22.934], [7.65, 4.96, 23.215], [0.65, 1.078, 24.71], [4.145, 8.764, 24.754], [9.382, 0.902, 20.618], [4.148, 1.078, 24.709], [3.869, 9.936, 17.535], [4.227, 5.224, 21.042], [0.781, 0.216, 13.594], [0.331, 2.29, 20.406], [5.898, 9.102, 22.946], [7.65, 3.522, 24.748], [5.898, 1.129, 22.751], [5.896, 7.62, 24.325], [6.715, 9.848, 16.783], [7.375, 8.967, 18.527], [0.643, 10.312, 21.041], [4.147, 4.959, 23.217], [2.396, 9.098, 22.943], [2.456, 8.378, 19.29], [9.398, 1.124, 22.753], [0.66, 5.288, 21.058], [7.645, 6.325, 24.688], [1.817, 0.524, 18.729], [2.103, 1.352, 20.635], [7.927, 2.354, 20.579], [7.649, 10.43, 21.213], [4.146, 3.52, 24.75], [7.524, 3.894, 19.324], [4.291, 9.24, 19.411], [5.935, 6.634, 20.553], [5.738, 2.819, 19.505], [9.521, 5.358, 16.321], [4.775, 4.543, 14.69], [5.494, 2.024, 15.368], [4.236, 7.772, 20.915], [1.464, 1.683, 14.585], [6.75, 0.272, 15.172], [6.795, 4.12, 16.283], [5.661, 2.932, 12.731], [8.743, 3.052, 17.96], [9.225, 10.028, 18.987], [7.979, 7.431, 17.179], [2.709, 6.141, 14.322], [9.949, 8.798, 15.227], [6.481, 6.843, 14.867], [3.154, 10.176, 12.753], [3.841, 6.568, 10.592], [6.064, 10.392, 19.232], [0.802, 3.837, 18.446]]}, "structure_after_r2SCAN": {"cell_angstrom": [10.5, 10.5, 30.0], "elements": "O Si O Si O O Si Si O Si O Si O O O O Si O O O O Si Si O O O Si O O O O O Si O O O O Si O O O O Si O O Si Si Si O O O Si O O Si O O O O O O Si Si O O O O O Si Si Si Si O Hf O O Hf O O O Hf Hf O O O Hf O Hf O Hf O O Hf O O O O Hf O O O O O Hf Hf O O Hf Hf O O Hf Hf O Hf O O Hf O O O O O O O O Hf O Hf O Hf O O O O O O Hf O O O Hf Hf Hf O O O O O Ta Ta O Ba O O O Ba Ba Ba O Ba O Ba", "tags": "0011100001111100010101111001100101010111011010111111001101100000000000111122222221121211112122221211111121212222222221211112222111221212111121111111111111111111111", "positions_angstrom": [[10.264, 2.8, 5.52], [2.263, 7.018, 7.064], [7.968, 9.392, 13.789], [4.757, 9.473, 12.62], [4.618, 7.973, 13.176], [3.798, 2.827, 8.309], [10.419, 5.594, 7.56], [8.931, 3.667, 6.029], [3.517, 6.931, 6.061], [2.983, -0.389, 16.822], [4.629, 3.997, 10.614], [3.921, 2.775, 9.912], [6.817, 6.045, 12.546], [4.819, 1.411, 10.252], [2.628, 7.058, 8.645], [5.298, 7.05, 7.885], [6.586, 6.3, 8.477], [5.64, 0.03, 13.46], [7.691, 7.498, 8.542], [8.337, 4.296, 11.414], [1.378, 5.684, 6.881], [9.199, 3.38, 12.436], [5.809, 3.395, 15.855], [8.853, 2.437, 9.812], [10.164, 0.562, 10.731], [4.754, 1.205, 6.368], [3.985, 2.627, 6.705], [5.194, 9.463, 10.99], [2.311, 5.058, 12.164], [5.816, 10.239, 8.338], [1.142, 0.468, 6.15], [3.035, 0.839, 15.722], [9.658, 3.0, 8.59], [2.644, 2.709, 13.215], [2.437, 2.69, 6.156], [0.69, 2.412, 15.351], [10.167, 6.987, 8.336], [7.631, 5.756, 11.242], [10.92, 7.139, 17.457], [8.807, 3.809, 13.913], [7.506, 3.908, 5.242], [1.381, 9.218, 11.088], [5.765, 0.114, 9.948], [3.308, 9.922, 7.46], [8.502, 1.878, 12.246], [5.055, 7.336, 6.298], [0.34, 9.796, 9.981], [9.066, 7.501, 9.369], [6.535, 5.76, 9.992], [7.311, 0.404, 10.412], [9.488, 8.96, 9.797], [9.708, 6.11, 17.133], [1.452, 8.335, 6.556], [1.031, 9.946, 8.557], [1.764, 9.418, 12.647], [2.406, 2.715, 10.605], [5.306, 8.948, 6.074], [1.513, 8.108, 13.5], [8.862, 6.694, 10.756], [5.923, 6.235, 5.432], [10.247, 4.506, 8.742], [1.723, 9.815, 7.135], [6.281, 4.722, 6.004], [6.855, 5.044, 7.493], [4.933, 3.802, 6.076], [8.547, 2.899, 7.411], [9.44, 5.187, 6.339], [0.447, 2.175, 8.005], [0.943, 2.064, 6.435], [4.836, 10.209, 7.033], [1.903, 3.547, 11.92], [8.675, 1.178, 10.784], [3.123, 5.256, 18.557], [1.084, 8.722, 18.617], [1.089, 5.94, 24.276], [1.084, 8.381, 24.338], [9.838, 1.993, 23.915], [2.834, 5.989, 22.317], [4.584, 5.938, 24.274], [2.836, 0.741, 22.333], [2.835, 7.235, 23.906], [4.643, 3.906, 18.845], [4.602, 3.322, 16.926], [9.835, 8.714, 22.524], [1.602, 9.317, 16.58], [6.338, 1.993, 23.915], [4.558, -0.157, 20.553], [6.549, 0.866, 20.253], [0.864, 7.36, 20.114], [2.843, 6.325, 20.181], [6.332, 5.993, 22.317], [0.292, 3.286, 12.13], [1.088, 4.576, 22.799], [2.836, 3.459, 22.518], [8.086, 8.382, 24.339], [1.086, 3.138, 24.334], [8.265, 7.358, 19.842], [9.835, 7.237, 23.908], [8.704, 1.144, 15.184], [6.136, 7.608, 18.436], [8.099, 4.788, 20.662], [6.396, 5.022, 18.686], [3.411, 2.542, 19.572], [9.873, 6.066, 20.302], [4.586, 9.828, 22.815], [9.446, 5.195, 18.489], [9.838, 5.989, 22.32], [9.098, 3.039, 15.773], [8.087, 9.829, 22.818], [6.337, 3.464, 22.52], [8.087, 0.696, 24.292], [2.836, 1.991, 23.916], [1.086, 9.828, 22.816], [9.84, 3.459, 22.516], [8.089, 4.576, 22.797], [1.089, 0.694, 24.292], [4.584, 8.38, 24.336], [9.81, 0.595, 20.171], [4.587, 0.694, 24.291], [4.339, 9.281, 16.899], [4.627, 4.915, 20.696], [0.903, 0.138, 13.46], [0.826, 1.865, 19.942], [6.337, 8.718, 22.528], [8.089, 3.138, 24.33], [6.336, 0.745, 22.333], [6.335, 7.236, 23.906], [7.274, 9.518, 16.341], [7.835, 8.686, 18.208], [1.085, 9.924, 20.595], [4.586, 4.575, 22.799], [2.835, 8.714, 22.525], [2.908, 7.938, 18.846], [9.837, 0.74, 22.334], [1.086, 4.903, 20.641], [8.084, 5.941, 24.27], [2.684, 0.045, 18.409], [2.603, 0.953, 20.252], [8.348, 1.994, 20.134], [8.078, 10.044, 20.757], [4.585, 3.136, 24.332], [7.924, 3.56, 18.838], [4.691, 8.902, 18.951], [6.403, 6.336, 20.163], [6.157, 2.502, 19.179], [10.068, 4.993, 16.036], [5.416, 4.568, 14.798], [6.106, 1.979, 15.086], [4.686, 7.463, 20.484], [1.883, 1.469, 14.382], [7.136, 0.137, 14.839], [7.296, 3.69, 16.597], [5.887, 3.137, 12.628], [9.361, 2.636, 17.732], [9.7, 9.716, 18.55], [8.482, 7.146, 16.819], [2.91, 6.177, 14.342], [10.056, 8.854, 15.113], [6.609, 6.962, 14.782], [3.226, 10.141, 12.712], [3.868, 6.584, 10.569], [6.451, 10.116, 18.737], [1.288, 3.512, 18.086]]}, "run_times": ["melt and quench of 2 cells with the learned potential PET-MAD, 64 runs (163 atoms): 2,052 to 5,131 s each on 4 vCPUs (AMD EPYC, Intel Xeon).", "r²SCAN relaxation, 128 runs (163 atoms): 124 to 1,197 s each on 16 vCPUs (AMD EPYC, Intel Xeon).", "HSE06 single point, 4 runs (163 atoms): 412 to 1,347 s each on 16 vCPUs (AMD EPYC, Intel Xeon)."]}